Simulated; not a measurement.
{"formula": "Y4CrOS6", "space_group": "Pmn2_1", "property": "phonon spectrum", "method": {"name": "harmonic phonons by finite displacements in r²SCAN", "program": "Our DFT code for the forces and phonopy 4.13 for the interpolation, with our own scripts for the force constants and sums", "known_error": "In our tests of r²SCAN, 11 of 136 crystals with a measured structure had an imaginary mode, and in 7 crystals whose lowest mode was at 20i to 73i cm⁻¹, VASP's lay within 9 cm⁻¹ of it."}, "notes": ["The force constants are from frozen waves at 8 distinct wavevectors, on a superlattice that is at least 13 Å across.", "The LO–TO splitting is from Born charges and ε∞ found by perturbation theory in our DFT code with PBEsol+U, on the crystal as relaxed in PBEsol+U, with a U of 2.8 eV on Cr, so the longitudinal modes and the highest frequency are less sure than the rest.", "The optical frequencies at Γ are without the shift of the longitudinal modes.", "The zone's boundary is listed only where a wave doubles the cell.", "The forces are those of its calculated ferrimagnetic order at 0 K.", "The dispersion's lines are in the reciprocal axes of the conventional cell, and run from Γ up to the wave that doubles the primitive cell. A point with * is interpolated, which is least sure for the lowest branches, and can make a real mode imaginary. At ζ = 0 the longitudinal modes have their shift for that direction. Only the lowest and the highest modes are listed, and … stands for the rest.", "A negative frequency is an imaginary one.", "Wavevectors q are in the reciprocal axes of the conventional cell.", "The remaining notes are on the crystal's structure and ground state.", "r²SCAN can choose the wrong magnetic order, or give one to a crystal that really has none.", "r²SCAN puts the magnetic metals Cr, Fe and Co too low in energy beside many of their compounds, so this crystal's energy above the hull may be too high."], "caution": "Some of these results are doubtful; see the notes after them.", "values": {"has_imaginary_modes": true, "most_imaginary_frequency_cm-1": -79, "most_imaginary_at": "q = (0, 1/2, 1/2)", "highest_frequency_cm-1": 464, "optical_frequencies_at_gamma_cm-1": [-56, -55, 22, 41, 47, 47, 53, 59, 64, 65, 69, 72, 75, 76, 85, 88, 89, 92, 93, 99, 102, 102, 107, 109, 111, 111, 114, 114, 117, 119, 121, 122, 124, 126, 128, 130, 133, 133, 134, 145, 147, 150, 153, 158, 158, 160, 160, 170, 171, 174, 175, 177, 182, 182, 187, 188, 191, 193, 194, 195, 199, 199, 200, 205, 206, 206, 208, 209, 210, 212, 215, 216, 217, 219, 219, 221, 221, 223, 225, 225, 226, 227, 229, 229, 233, 235, 239, 239, 240, 244, 246, 250, 250, 250, 256, 256, 259, 259, 260, 260, 263, 264, 269, 270, 271, 271, 272, 275, 281, 281, 282, 282, 283, 284, 286, 290, 292, 298, 298, 300, 302, 302, 302, 304, 310, 316, 320, 327, 332, 410, 414, 414, 416, 419, 424, 426, 427, 440, 440, 443, 460], "highest_longitudinal_frequency_at_gamma_cm-1": 462, "frequencies_at_zone_boundary_cm-1": {"q = (0, 1/2, 1/2)": [-79, -79, 27, 27, 32, 32, 47, 47, 57, 57, 72, 72, 82, 82, 82, 82, 88, 88, 88, 88, 95, 95, 109, 109, 114, 114, 119, 119, 119, 119, 123, 123, 125, 125, 125, 125, 132, 132, 132, 132, 138, 138, 144, 144, 149, 149, 152, 152, 157, 157, 158, 158, 166, 166, 173, 173, 176, 176, 181, 181, 187, 187, 192, 192, 193, 193, 202, 202, 206, 206, 211, 211, 219, 219, 220, 220, 222, 222, 226, 226, 229, 229, 230, 230, 233, 233, 236, 236, 238, 238, 243, 243, 244, 244, 249, 249, 250, 250, 253, 253, 257, 257, 269, 269, 269, 269, 272, 272, 275, 275, 277, 277, 277, 277, 282, 282, 285, 285, 287, 287, 291, 291, 293, 293, 295, 295, 311, 311, 331, 331, 334, 334, 414, 414, 415, 415, 416, 416, 433, 433, 452, 452, 460, 460], "q = (0, 0, 1/2)": [-79, -79, 26, 26, 32, 32, 48, 48, 57, 57, 72, 72, 76, 76, 79, 79, 91, 91, 93, 93, 96, 96, 108, 108, 114, 114, 119, 119, 119, 119, 121, 121, 124, 124, 125, 125, 131, 131, 131, 131, 139, 139, 145, 145, 149, 149, 152, 152, 158, 158, 158, 158, 168, 168, 172, 172, 174, 174, 181, 181, 186, 186, 192, 192, 199, 199, 202, 202, 205, 205, 210, 210, 217, 217, 219, 219, 223, 223, 223, 223, 227, 227, 230, 230, 234, 234, 237, 237, 238, 238, 244, 244, 246, 246, 250, 250, 250, 250, 253, 253, 261, 261, 266, 266, 267, 267, 271, 271, 273, 273, 277, 277, 278, 278, 282, 282, 285, 285, 287, 287, 290, 290, 294, 294, 295, 295, 312, 312, 329, 329, 335, 335, 414, 414, 415, 415, 416, 416, 433, 433, 453, 453, 459, 459], "q = (1/2, 0, 0)": [-62, -62, 25, 25, 38, 38, 50, 50, 56, 56, 68, 68, 77, 77, 79, 79, 84, 84, 89, 89, 90, 90, 94, 94, 105, 105, 109, 109, 114, 114, 117, 117, 119, 119, 124, 124, 128, 128, 133, 133, 136, 136, 146, 146, 148, 148, 155, 155, 162, 162, 169, 169, 171, 171, 183, 183, 185, 185, 188, 188, 193, 193, 194, 194, 201, 201, 202, 202, 207, 207, 208, 208, 214, 214, 215, 215, 219, 219, 222, 222, 223, 223, 227, 227, 231, 231, 234, 234, 236, 236, 239, 239, 242, 242, 249, 249, 251, 251, 261, 261, 261, 261, 266, 266, 267, 267, 272, 272, 276, 276, 279, 279, 282, 282, 284, 284, 288, 288, 293, 293, 298, 298, 305, 305, 309, 309, 310, 310, 321, 321, 326, 326, 410, 410, 419, 419, 426, 426, 435, 435, 440, 440, 451, 451], "q = (0, 1/2, 0)": [-61, -42, 26, 28, 28, 30, 32, 37, 48, 53, 53, 54, 69, 71, 74, 80, 80, 82, 82, 89, 91, 95, 96, 101, 101, 101, 107, 110, 112, 113, 113, 116, 119, 121, 122, 123, 129, 130, 131, 133, 136, 139, 145, 148, 152, 152, 154, 156, 164, 164, 170, 170, 174, 178, 181, 182, 185, 185, 186, 190, 194, 195, 197, 199, 200, 200, 204, 206, 206, 210, 211, 212, 212, 212, 214, 216, 217, 221, 222, 223, 223, 226, 227, 228, 229, 229, 233, 233, 237, 238, 240, 245, 246, 247, 249, 250, 255, 256, 258, 260, 261, 263, 266, 267, 267, 269, 269, 273, 273, 275, 276, 279, 281, 282, 283, 284, 286, 289, 290, 296, 298, 299, 300, 301, 303, 305, 307, 308, 324, 326, 328, 329, 411, 413, 414, 421, 422, 425, 426, 427, 441, 441, 455, 464], "q = (1/2, 1/2, 0)": [-60, -60, 26, 26, 38, 38, 47, 47, 56, 56, 68, 68, 72, 72, 81, 81, 85, 85, 87, 87, 95, 95, 98, 98, 107, 107, 109, 109, 110, 110, 117, 117, 120, 120, 123, 123, 128, 128, 133, 133, 137, 137, 144, 144, 150, 150, 151, 151, 160, 160, 169, 169, 172, 172, 182, 182, 187, 187, 192, 192, 195, 195, 198, 198, 200, 200, 202, 202, 206, 206, 206, 206, 209, 209, 216, 216, 221, 221, 221, 221, 223, 223, 228, 228, 230, 230, 232, 232, 234, 234, 239, 239, 247, 247, 250, 250, 253, 253, 258, 258, 260, 260, 266, 266, 269, 269, 271, 271, 276, 276, 279, 279, 282, 282, 283, 283, 288, 288, 294, 294, 297, 297, 303, 303, 309, 309, 312, 312, 322, 322, 325, 325, 411, 411, 418, 418, 425, 425, 432, 432, 444, 444, 450, 450], "q = (1/2, 1/2, 1/2)": [-53, -53, 18, 18, 29, 29, 52, 52, 57, 57, 79, 79, 81, 81, 84, 84, 93, 93, 95, 95, 100, 100, 112, 112, 113, 113, 117, 117, 119, 119, 121, 121, 125, 125, 127, 127, 132, 132, 134, 134, 138, 138, 141, 141, 147, 147, 151, 151, 158, 158, 163, 163, 170, 170, 173, 173, 179, 179, 186, 186, 188, 188, 194, 194, 198, 198, 201, 201, 203, 203, 204, 204, 212, 212, 219, 219, 222, 222, 226, 226, 227, 227, 229, 229, 232, 232, 233, 233, 236, 236, 239, 239, 240, 240, 242, 242, 251, 251, 254, 254, 258, 258, 260, 260, 269, 269, 271, 271, 276, 276, 279, 279, 280, 280, 283, 283, 286, 286, 288, 288, 290, 290, 294, 294, 298, 298, 311, 311, 331, 331, 334, 334, 413, 413, 416, 416, 420, 420, 433, 433, 451, 451, 458, 458], "q = (1/2, 0, 1/2)": [-52, -52, 20, 20, 36, 36, 51, 51, 54, 54, 79, 79, 82, 82, 87, 87, 91, 91, 95, 95, 98, 98, 109, 109, 111, 111, 118, 118, 119, 119, 123, 123, 126, 126, 128, 128, 129, 129, 133, 133, 137, 137, 144, 144, 147, 147, 150, 150, 158, 158, 166, 166, 169, 169, 171, 171, 178, 178, 186, 186, 190, 190, 196, 196, 197, 197, 200, 200, 202, 202, 205, 205, 213, 213, 221, 221, 222, 222, 226, 226, 227, 227, 229, 229, 230, 230, 232, 232, 235, 235, 241, 241, 242, 242, 245, 245, 249, 249, 252, 252, 255, 255, 258, 258, 271, 271, 274, 274, 275, 275, 278, 278, 279, 279, 284, 284, 286, 286, 288, 288, 289, 289, 294, 294, 298, 298, 311, 311, 330, 330, 334, 334, 413, 413, 416, 416, 420, 420, 434, 434, 451, 451, 457, 457]}, "dispersion_cm-1": {"(ζ, 0, 0)": {"ζ = 0": [-56, -55, 0, 0, 0, 23, 41, 47, 47, 53, 59, 64, 65, 69, 72, 75, 81, "…", 438, 440, 440, 443, 460], "ζ = 1/4*": [-61, -53, 19, 24, 27, 34, 45, 50, 51, 56, 56, 65, 71, 73, 77, "…", 438, 440, 440, 445, 456], "ζ = 5/12*": [-64, -59, 23, 25, 36, 39, 49, 49, 56, 57, 67, 68, 75, 77, 79, "…", 436, 440, 440, 449, 452], "ζ = 1/2": [-62, -62, 25, 25, 38, 38, 50, 50, 56, 56, 68, 68, 77, 77, 79, 79, 84, 84, 89, 89, 90, 90, 94, 94, 105, 105, 109, 109, 114, 114, "…", 419, 419, 426, 426, 435, 435, 440, 440, 451, 451]}, "(0, ζ, 0)": {"ζ = 0": [-56, -55, 0, 0, 0, 23, 41, 47, 47, 53, 59, 64, 65, 69, 74, 76, 77, "…", 427, 440, 443, 452, 462], "ζ = 1/4*": [-60, -47, 15, 15, 26, 28, 37, 40, 43, 53, 54, 63, 68, 70, 74, "…", 427, 440, 442, 454, 463], "ζ = 1/2": [-61, -42, 26, 28, 28, 30, 32, 37, 48, 53, 53, 54, 69, 71, 74, "…", 427, 441, 441, 455, 464]}, "(0, 0, ζ)": {"ζ = 0": [-56, -55, 0, 0, 0, 23, 41, 47, 47, 53, 59, 64, 65, 69, 72, 75, 76, "…", 431, 440, 440, 460, 462], "ζ = 1/4*": [-71, -65, 20, 30, 30, 31, 41, 50, 54, 54, 69, 71, 73, 76, 77, "…", 432, 445, 448, 456, 462], "ζ = 11/24*": [-80, -78, 24, 29, 32, 33, 47, 48, 56, 57, 72, 73, 74, 78, 79, "…", 433, 452, 453, 459, 460], "ζ = 1/2": [-79, -79, 26, 26, 32, 32, 48, 48, 57, 57, 72, 72, 76, 76, 79, 79, 91, 91, 93, 93, 96, 96, 108, 108, 113, 113, 119, 119, 119, 119, "…", 415, 415, 416, 416, 433, 433, 453, 453, 459, 459]}}, "density_of_states": {"bin_width_cm-1": 25, "percent_of_modes": [1, 3, 3, 7, 8, 7, 7, 8, 10, 11, 9, 11, 3, 2, 0, 0, 4, 3, 2], "percent_imaginary": 1.4}, "mean_frequency_cm-1": null, "zero_point_energy_meV_per_atom": null, "vibrational_entropy_J_per_K_mol_atoms": null, "isochoric_heat_capacity_J_per_K_mol_atoms": null}, "structure": {"cell": {"a": 9.067, "b": 15.716, "c": 6.538}, "sites": [["Y", "2a", 0, 0.0496, 0], ["Y", "2a", 0, 0.45, 0.4601], ["Y", "2a", 0, 0.5836, 0.9908], ["Y", "2a", 0, 0.8996, 0.5306], ["Y", "4b", 0.1999, 0.6506, 0.4628], ["Y", "4b", 0.2072, 0.8545, 0.9946], ["Cr", "2a", 0, 0.252, 0.8199], ["Cr", "2a", 0, 0.2531, 0.3192], ["O", "2a", 0, 0.5823, 0.3333], ["O", "2a", 0, 0.9162, 0.8688], ["S", "2a", 0, 0.1256, 0.6175], ["S", "2a", 0, 0.3772, 0.0533], ["S", "2a", 0, 0.7171, 0.7374], ["S", "2a", 0, 0.7779, 0.2473], ["S", "4b", 0.1858, 0.1873, 0.0983], ["S", "4b", 0.187, 0.3113, 0.5658], ["S", "4b", 0.1942, 0.9818, 0.2902], ["S", "4b", 0.2008, 0.5176, 0.7358]], "relaxed_in": "r²SCAN", "starting_structure": "a guess, made by putting other elements into another crystal's structure, and relaxing or resizing it with learned potentials"}, "ground_state": {"method": "r²SCAN", "program": "our DFT code", "energy_above_hull_meV_per_atom": 60, "magnetic_order": "ferrimagnetic"}, "notes_on_the_results": {"notes": ["There are imaginary modes at 8 of the 8 wavevectors that were calculated. The lowest calculated mode is 79i cm⁻¹ at q = (0, 1/2, 1/2). It has 65% of its kinetic energy on S, 23% on Y and 12% on Cr. S moves furthest. So the crystal would distort at 0 K, unless zero-point motion prevents it. Heat can make such a structure stable, which harmonic phonons can't show.", "The sums over the modes don't count as values, since they need every mode to be real. With every imaginary mode, which is 1.4% of all, taken as a real one of the same size, the sums over the zone give a mean frequency of 210 cm⁻¹, a zero-point energy of 39.0 meV per atom, and at 298 K an entropy of 29.7 and a heat capacity of 22.6 J/(K·mol of atoms). The lowest gap in the spectrum runs from 336 to 410 cm⁻¹.", "The remaining notes are on the crystal's structure and ground state.", "The crystal's relaxation began in space group P6_3mc with 24 atoms in the primitive cell, and didn't keep that symmetry.", "Its opposed Cr moments are equal, as in an antiferromagnet, and it counts as ferrimagnetic only because no symmetry relates their sites.", "Against the structure on which the magnetic orders were first compared, the lowest one's relaxation shifts atoms by up to 0.30 Å.", "Without a U, the gap in r²SCAN of a compound with moments on an open d shell can be several times too narrow."]}, "run_times": {"this_property": ["Our DFT code, r²SCAN single point, 355 runs (spin-polarised): from 85 s (48 atoms, 64 k-points) to 10 min (96 atoms, 32 k-points) on 16 vCPUs (AMD EPYC), summing to 32 h.", "Our DFT code, PBEsol+U single point, 2 runs (48 atoms, 12 k-points, spin-polarised): 58 to 65 s each on 4 vCPUs (AMD EPYC).", "Our DFT code, PBEsol+U single point, 2 runs (48 atoms, spin-polarised): 46 s (48 k-points) and 70 s (64 k-points) on 16 vCPUs (AMD EPYC).", "Our DFT code, PBEsol+U search for the lowest filling of the orbitals (48 atoms, 4 k-points, spin-polarised, light settings): 79 s on 16 vCPUs (AMD EPYC).", "Our DFT code, PBEsol+U relaxation (48 atoms, 24 k-points, spin-polarised, 7 steps): 84 s on 16 vCPUs (AMD EPYC).", "Our DFT code, PBEsol+U single point with band energies, 2 runs (48 atoms, 48 k-points, spin-polarised): 93 s (bands at 64 k-points) and 94 s (bands at 30 k-points) on 16 vCPUs (AMD EPYC).", "Our DFT code, PBEsol+U DFPT permittivity and Born charges with their ground state (48 atoms, 24 k-points, further k-points of its own for the field's response, spin-polarised): 4.7 min on 16 vCPUs (AMD EPYC).", "phonopy, phonon spectrum and thermal properties from given force constants (48 atoms): 11 s on 4 vCPUs (AMD EPYC).", "phonopy, phonon density of states from given force constants (48 atoms): 3 s on 4 vCPUs (AMD EPYC).", "phonopy, phonon dispersion from given force constants (48 atoms): 3 s on 4 vCPUs (AMD EPYC).", "Together these used 517 vCPU-hours."]}}